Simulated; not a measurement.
{"formula": "FePTe", "space_group": "P2_1/c", "property": "Seebeck coefficient against doping and temperature", "of": {"carriers": "holes"}, "method": {"name": "Boltzmann equation at a constant relaxation time, on HSE06's bands with spin–orbit coupling, as our own script fitted them to its levels and r²SCAN's", "program": "The DFT code and BoltzTraP2 26.3.1", "known_error": "In our only tests with gaps over 1 eV in r²SCAN, on three oxides and TiCoSb, whose gaps reach 2.2 eV, it fell short of all 14 measured coefficients, typically by a third."}, "notes": ["BoltzTraP2 interpolated the bands from 635 k-points that symmetry leaves distinct, and misses further points near the edges by about 2 meV.", "Each mass is that of one parabolic band with as many holes and the same conductivity or Seebeck coefficient.", "The values without an axis are for grains of all orientations side by side. In so low a symmetry the axes are the conductivity's principal ones, which are found anew at each doping and temperature.", "While one sign of carrier conducts, the coefficient depends on how the relaxation time changes with energy, and not on its length. The second set of values has scattering in proportion to the density of states, which in doped crystals missed measurements by more, nearly always falling short, and sometimes had the wrong sign.", "The highest power factor is sought among the dopings of 10¹⁷ to 10²¹ per cm³ that give the coefficient the carriers' own sign, and leave the Fermi level within 0.5 eV of the gap.", "Doping only moves the Fermi level in the static crystal's bands, which is crude at 10²¹ per cm³. Phonon drag and polarons are left out, and whether the crystal can be so doped or so heated isn't calculated."], "caution": "Some of these results are doubtful; see the notes after them.", "structure": {"cell": {"a": 6.048, "b": 5.938, "c": 6.032, "beta": 113.32}, "sites": [["Fe", "4e", 0.2956, 0.0172, 0.2959], ["P", "4e", 0.361, 0.1459, 0.6624], ["Te", "4e", 0.1563, 0.6246, 0.3602]], "relaxed_in": "r²SCAN", "starting_structure": "a guess, made by putting other elements into a known structure and scaling its cell"}, "values": {"seebeck_coefficient_microvolt_per_K": null}, "ground_state": {"method": "r²SCAN", "program": "dft", "energy_above_hull_meV_per_atom": 74, "magnetic_order": "none"}, "notes_on_the_results": {"notes": ["The fit to HSE06's levels misses by more than our check allows. So the figures are only a guide, and aren't counted as this crystal's values.", "The bands are r²SCAN's, corrected by a fit to HSE06's own levels at 64 k-points. Near the edges the fit misses a point that is left out of it by about 32 meV, on average.", "The bands have a gap of 1.64 eV, against a gap of 1.02 eV in r²SCAN with spin–orbit coupling.", "Within 0.3 eV of their top, the valence bands have maxima at a point near k = (0.43, 0, −0.33) (2 valleys), at the zone-boundary point k = (0.5, 0, 0) (one valley, 0.16 eV lower) and at the zone-boundary point k = (0.5, 0.5, −0.5) (one valley, 0.29 eV lower). Here k is in the reciprocal axes of the conventional cell. Near the valence band's top the fit misses one of HSE06's own levels by 55 meV, so a valley there may be only the fit's, and the holes' masses and coefficients may be well off. Near the conduction band's bottom the fit misses one of HSE06's own levels by 33 meV. Valleys with a barrier of under 15 meV between them count as one.", "The undoped values hang on the gap, and the coefficient above all on the assumption that electrons and holes have the same relaxation time. At 900 K they hold only for a perfect crystal, since a real one's defects can outnumber so few carriers. At 900 K the coefficient can be tens of μV/K off, since the sums count no state over 18 kT from the Fermi level. At 300 and 600 K the gap is too wide for the sums to give them.", "The remaining notes are on the crystal's structure and ground state.", "The crystal's relaxation moved far from the starting structure.", "Without spin–orbit coupling, a narrow gap in r²SCAN of a compound of Sb, Te, Hg or Tl can be too wide as well as too narrow."]}, "run_times": {"this_property": ["r²SCAN+SOC single point with band energies, 11 runs (12 atoms, 48 k-points): from 14 s (bands at 12 k-points) to 72 s (bands at 87 k-points) on 16 vCPUs, summing to 7.0 min.", "Gaussian-process model of a hybrid's correction to the bands, 5 runs: 3 to 10 s each on 4 vCPUs (Intel Xeon), summing to 33 s.", "HSE06+SOC single point with band energies, 5 runs (12 atoms, 3×3×3 k-mesh, light settings): from 2.3 min (bands at 9 k-points) to 3.3 min (bands at 12 k-points) on 16 vCPUs (Intel Xeon), summing to 13 min.", "BoltzTraP2, band interpolation and Boltzmann transport (12 atoms, 14 bands, 635 irreducible k-points): 46 s on 4 vCPUs (Intel Xeon).", "BoltzTraP2, band interpolation and search for valleys (12 atoms, 14 bands, 635 irreducible k-points): 26 s on 4 vCPUs (Intel Xeon).", "Together these used 5.5 vCPU-hours."]}}